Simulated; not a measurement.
{"material": "amorphous SiO₂/largely crystalline HfO₂ with an oxide layer of 75% Ge and 25% Mg", "family": "dipole layers between amorphous silica and largely crystalline hafnia", "design": {"dopant": "Mg", "codopant": "Ge", "share": 75}, "added_cations_1e14_per_cm2": {"Ge": 5.44, "Mg": 1.81}, "method": "Learned potentials made this structure. NEP89 quenched the two films, and PET-MAD relaxed them, and then, with every mass set to 25 u, melted the middle of the stack at 5000 K, held it at 3200 K for 4.5 ps, cooled it to 1400 K in 9 ps and then to 100 K, and relaxed it. r²SCAN at 500 eV (PAW, Γ point, dipole correction) then relaxed it for up to 12 steps, towards 0.12 eV/Å. Atoms tagged 0 stayed where the potentials put them, and those tagged 2 moved as one body. The undoped stacks' and crystalline oxides' values were calculated beforehand in the DFT code, with the same PAW files. A threshold shift is the vacuum step of a blank, which is the same stack with a layer of HfO₂, less this stack's.", "check_against_measurements": "This method missed its check: for six elements, differences between mean shifts were 0.32 V off, where 0.25 was allowed and predicting no change gives 0.44. That supports a large change's direction, and not its size. The other quantities are unchecked. No measured shift was compared for Ge.", "limits": "There is no silicon channel, gate metal or fixed charge, and the layer was put at the interface by hand. The potentials have no explicit long-range electrostatics. PET-MAD's energies favour large dipoles more than r²SCAN's do, so it probably exaggerates differences between layers. The slab's free faces can set its gap. The melt's height is fixed by an assumed volume for each oxide, which the added thickness mostly repeats.", "note": "This is one small glass. Its step scatters from glass to glass by 0.6 to 1.2 V, depending on the layer, so only the mean of many is a prediction. A state's shares are as the DFT code divides it among the atoms, and another division would give other shares.", "zero_of_the_shifts": "The blank only adds HfO₂ to HfO₂, which should shift nothing, yet its vacuum step lies 0.26 ± 0.05 V from that of the stack with no layer, for an unknown cause. So the zero of these shifts is unsure by about that much, and those from the blank were mostly more negative than the measured ones. This layer's mean shift is negative from the blank and positive from the stack with no layer, so the calculation doesn't show which way it moves a threshold.", "threshold_shift_of_all_cells_V": {"mean": -0.193, "standard_error": 0.07, "cells": 127, "mean_from_the_stack_with_no_layer": 0.063}, "r2SCAN": {"vacuum_step_hafnia_less_silica_eV": -1.299, "slab_gap_eV": 4.131, "highest_filled_state_shares": {"Si": 0.01, "O": 0.95, "Hf": 0.03, "Mg": 0.0, "Ge": 0.01}, "lowest_empty_state_shares": {"Si": 0.01, "O": 0.5, "Hf": 0.24, "Mg": 0.01, "Ge": 0.25}, "threshold_shift_V": -0.181, "largest_force_left_eV_per_angstrom": 0.1, "dopants": {"Ge": {"effective_coordination_number": 4.43, "oxygen_bond_angstrom": 1.796, "share_of_its_oxygens_on_Si": 0.57, "share_of_its_oxygens_on_Hf": 0.57}, "Mg": {"effective_coordination_number": 4.67, "oxygen_bond_angstrom": 2.041, "share_of_its_oxygens_on_Si": 0.4, "share_of_its_oxygens_on_Hf": 0.8}}, "Si_O_Si_bridges": 37, "oxygens_on_one_Si": 22, "O_O_bonds": 0}, "structure_from_the_learned_potentials": {"cell_angstrom": [10.5, 10.5, 29.0], "elements": "Si O Si O O O O O O Si O O Si O O O Si O O O Si O O O Si O O O O O Si O Si Si Si Si Si Si O O O O O Si Si O O O Si O O Si O Si Si O O Si O Si O O O O Si O O O O O Si O O Hf O O O O O O O O Hf Hf O Hf O O Hf O O O O O O O O O Hf Hf Hf Hf Hf Hf Hf O Hf O O O O O Hf Hf Hf Hf O O O Hf O O O Hf O O O Hf O O O O O Hf Hf O O O O Hf O Hf O O O O O O Mg O Mg O Ge O Ge O O O O Ge O Ge Ge O Ge O", "tags": "0010100110000100011111110000010100001110001101101101011001100100011011102112212211121121212121122212121112211112112122112222112222121221121212211111111111111111111111", "positions_angstrom": [[4.132, 8.754, 5.97], [2.688, 8.373, 5.268], [0.307, 0.371, 14.957], [7.721, 10.191, 6.331], [9.726, 9.934, 15.775], [3.812, 10.216, 6.578], [1.936, 1.716, 6.088], [5.115, 1.647, 9.997], [3.694, 7.784, 9.697], [5.612, 3.394, 6.682], [0.353, 2.418, 8.178], [10.269, 0.332, 6.684], [8.254, 7.881, 8.505], [9.475, 2.996, 10.33], [8.756, 3.938, 7.94], [3.432, 5.638, 8.388], [9.342, 2.672, 8.772], [2.684, 2.259, 10.834], [9.971, 7.45, 11.498], [6.989, 3.466, 10.568], [6.134, 7.886, 13.312], [4.497, 4.098, 10.663], [3.963, 4.322, 14.746], [2.498, 4.411, 12.412], [0.407, 1.832, 6.64], [3.043, 1.366, 8.358], [9.001, 9.326, 8.488], [4.945, 4.82, 6.258], [0.233, 7.231, 5.589], [0.759, 9.876, 13.746], [9.237, 6.753, 6.028], [1.499, 6.437, 10.194], [8.638, 3.799, 6.313], [2.546, 6.866, 9.013], [3.883, 5.871, 6.833], [1.753, 7.31, 6.115], [1.037, 7.089, 11.612], [8.371, 3.574, 11.372], [3.482, 10.303, 10.62], [9.83, 2.774, 5.812], [2.514, 5.866, 5.938], [5.71, 3.415, 8.286], [4.375, 2.594, 12.861], [3.498, 3.35, 11.725], [7.04, 8.724, 6.112], [5.838, 6.724, 14.415], [1.217, 6.484, 13.112], [8.46, 1.379, 8.294], [5.594, 3.191, 9.865], [3.003, 6.565, 14.854], [4.424, 7.41, 6.858], [6.973, 9.932, 15.406], [5.634, 8.903, 5.308], [8.487, 6.78, 11.398], [10.069, 4.944, 15.674], [9.16, 6.843, 7.651], [8.917, 5.226, 5.6], [3.545, 1.234, 9.904], [7.929, 7.246, 9.946], [3.354, 1.25, 6.789], [6.888, 8.104, 7.634], [7.463, 7.332, 12.515], [7.098, 3.296, 6.016], [4.581, 2.198, 6.278], [8.854, 0.055, 7.444], [4.56, 1.821, 15.39], [8.807, 4.055, 15.045], [1.863, 7.658, 7.735], [4.928, 8.165, 12.224], [2.095, 8.359, 11.907], [4.908, 2.999, 14.353], [8.114, 7.74, 5.365], [9.128, 1.612, 23.678], [6.627, 8.71, 18.163], [10.288, 4.708, 17.233], [6.319, 1.61, 23.728], [9.129, 5.114, 23.675], [2.918, 1.459, 19.969], [1.389, 3.361, 21.916], [3.884, 8.611, 23.679], [7.996, 8.774, 19.946], [5.69, 2.855, 18.698], [4.545, 5.991, 16.147], [10.423, 10.359, 23.304], [6.493, 3.395, 14.32], [3.884, 3.634, 19.349], [3.879, 1.617, 23.674], [3.14, 9.975, 17.86], [7.756, 1.612, 22.205], [5.724, 9.933, 16.474], [3.92, 6.86, 21.719], [2.708, 8.584, 20.027], [9.134, 8.613, 23.678], [2.716, 5.118, 20.08], [7.525, 6.809, 18.37], [3.876, 5.114, 23.679], [6.318, 5.11, 23.729], [3.914, 3.368, 21.719], [6.745, 4.83, 18.406], [5.173, 6.861, 23.305], [1.92, 8.334, 14.221], [2.507, 5.112, 22.203], [9.458, 3.638, 19.637], [9.216, 6.97, 19.57], [3.938, 6.799, 19.391], [6.639, 3.362, 21.915], [10.426, 6.861, 23.3], [9.381, 6.481, 15.334], [8.091, 0.2, 18.077], [5.795, 0.297, 18.954], [0.068, 8.622, 19.901], [9.165, 3.36, 21.721], [3.649, 0.189, 15.976], [1.372, 8.617, 18.254], [7.756, 5.112, 22.204], [4.105, 10.094, 19.666], [9.168, 10.36, 21.721], [1.069, 5.112, 23.726], [7.753, 8.626, 16.192], [9.407, 10.362, 19.627], [1.068, 1.61, 23.732], [6.325, 8.613, 23.73], [6.642, 10.36, 21.912], [5.168, 3.362, 23.302], [5.276, 5.228, 19.71], [0.037, 1.896, 19.869], [6.644, 6.863, 21.918], [5.176, 10.36, 23.303], [1.392, 10.362, 21.916], [3.918, 10.358, 21.722], [8.074, 3.157, 18.176], [9.168, 6.863, 21.718], [1.713, 0.727, 15.746], [2.511, 8.612, 22.205], [2.505, 1.612, 22.205], [5.255, 8.427, 19.717], [8.014, 1.586, 20.167], [1.395, 6.863, 21.91], [0.654, 0.127, 18.344], [10.419, 3.36, 23.305], [3.802, 4.869, 17.676], [7.76, 8.612, 22.206], [1.075, 8.61, 23.728], [6.316, 5.09, 16.492], [8.627, 5.173, 11.646], [1.036, 8.182, 16.016], [5.005, 7.365, 17.539], [3.541, 9.317, 14.616], [7.242, 5.281, 14.788], [2.289, 6.891, 18.143], [1.477, 5.081, 18.231], [9.996, 1.729, 14.607], [2.334, 5.139, 14.005], [6.545, 9.313, 13.96], [1.466, 1.589, 18.881], [0.003, 5.322, 19.652], [9.899, 7.866, 17.798], [0.973, 4.568, 14.933], [8.023, 5.046, 20.088], [9.61, 8.171, 16.081], [7.464, 0.966, 15.123], [8.325, 2.378, 14.4], [3.679, 8.696, 11.149], [2.086, 3.062, 18.218], [7.03, 1.598, 18.675], [8.401, 2.639, 12.66]]}, "structure_after_r2SCAN": {"cell_angstrom": [10.5, 10.5, 29.0], "elements": "Si O Si O O O O O O Si O O Si O O O Si O O O Si O O O Si O O O O O Si O Si Si Si Si Si Si O O O O O Si Si O O O Si O O Si O Si Si O O Si O Si O O O O Si O O O O O Si O O Hf O O O O O O O O Hf Hf O Hf O O Hf O O O O O O O O O Hf Hf Hf Hf Hf Hf Hf O Hf O O O O O Hf Hf Hf Hf O O O Hf O O O Hf O O O Hf O O O O O Hf Hf O O O O Hf O Hf O O O O O O Mg O Mg O Ge O Ge O O O O Ge O Ge Ge O Ge O", "tags": "0010100110000100011111110000010100001110001101101101011001100100011011102112212211121121212121122212121112211112112122112222112222121221121212211111111111111111111111", "positions_angstrom": [[4.132, 8.754, 5.97], [2.688, 8.373, 5.268], [0.162, 0.582, 14.745], [7.721, 10.191, 6.331], [9.533, 10.163, 15.525], [3.812, 10.216, 6.578], [1.936, 1.716, 6.088], [5.07, 1.764, 10.072], [3.675, 7.821, 9.667], [5.612, 3.394, 6.682], [0.353, 2.418, 8.178], [10.269, 0.332, 6.684], [8.254, 7.881, 8.505], [9.408, 3.011, 10.328], [8.756, 3.938, 7.94], [3.432, 5.638, 8.388], [9.342, 2.672, 8.772], [2.621, 2.359, 10.813], [9.935, 7.619, 11.377], [6.929, 3.707, 10.523], [6.125, 8.072, 13.213], [4.411, 4.214, 10.643], [3.816, 4.592, 14.706], [2.363, 4.532, 12.392], [0.407, 1.832, 6.64], [3.043, 1.366, 8.358], [9.001, 9.326, 8.488], [4.945, 4.82, 6.258], [0.233, 7.231, 5.589], [0.62, 10.093, 13.529], [9.237, 6.753, 6.028], [1.48, 6.454, 10.176], [8.638, 3.799, 6.313], [2.546, 6.866, 9.013], [3.883, 5.871, 6.833], [1.753, 7.31, 6.115], [0.976, 7.172, 11.542], [8.321, 3.718, 11.312], [3.41, 10.388, 10.605], [9.83, 2.774, 5.812], [2.514, 5.866, 5.938], [5.71, 3.415, 8.286], [4.26, 2.776, 12.871], [3.389, 3.485, 11.705], [7.04, 8.724, 6.112], [5.734, 6.976, 14.336], [1.036, 6.593, 13.051], [8.46, 1.379, 8.294], [5.538, 3.31, 9.874], [2.858, 6.82, 14.703], [4.424, 7.41, 6.858], [6.874, 10.179, 15.262], [5.634, 8.903, 5.308], [8.479, 6.882, 11.369], [9.895, 5.172, 15.668], [9.16, 6.843, 7.651], [8.917, 5.226, 5.6], [3.509, 1.327, 9.916], [7.863, 7.264, 9.926], [3.354, 1.25, 6.789], [6.888, 8.104, 7.634], [7.457, 7.412, 12.496], [7.098, 3.296, 6.016], [4.581, 2.198, 6.278], [8.854, 0.055, 7.444], [4.388, 2.121, 15.408], [8.676, 4.27, 14.998], [1.863, 7.658, 7.735], [4.958, 8.32, 12.094], [2.07, 8.41, 11.837], [4.766, 3.264, 14.346], [8.114, 7.74, 5.365], [8.829, 2.165, 23.538], [6.344, 9.133, 18.022], [10.032, 4.939, 17.249], [6.02, 2.163, 23.588], [8.83, 5.667, 23.536], [2.635, 1.969, 19.821], [1.09, 3.914, 21.776], [3.585, 9.164, 23.539], [7.714, 9.326, 19.782], [5.393, 3.348, 18.674], [4.383, 6.369, 16.032], [10.124, 10.912, 23.165], [6.342, 3.657, 14.303], [3.604, 4.124, 19.279], [3.58, 2.17, 23.534], [2.938, 10.368, 17.711], [7.457, 2.164, 22.065], [5.563, 10.195, 16.26], [3.621, 7.413, 21.579], [2.424, 9.14, 19.901], [8.836, 9.166, 23.538], [2.419, 5.645, 19.95], [7.272, 7.285, 18.28], [3.577, 5.667, 23.54], [6.019, 5.663, 23.589], [3.615, 3.921, 21.579], [6.429, 5.329, 18.36], [4.874, 7.414, 23.165], [1.772, 8.57, 14.094], [2.208, 5.665, 22.063], [9.202, 4.194, 19.433], [8.951, 7.504, 19.457], [3.678, 7.299, 19.282], [6.34, 3.914, 21.775], [10.127, 7.414, 23.16], [9.212, 6.698, 15.306], [7.893, 0.781, 17.896], [5.524, 0.777, 18.697], [-0.223, 9.181, 19.744], [8.866, 3.913, 21.581], [3.496, 0.436, 15.83], [1.129, 9.117, 18.135], [7.457, 5.664, 22.064], [3.855, 10.616, 19.529], [8.869, 10.913, 21.581], [0.77, 5.665, 23.586], [7.602, 8.916, 16.13], [9.126, 10.918, 19.478], [0.77, 2.163, 23.592], [6.026, 9.166, 23.59], [6.343, 10.913, 21.773], [4.869, 3.914, 23.163], [4.982, 5.736, 19.68], [-0.247, 2.442, 19.7], [6.345, 7.416, 21.778], [4.877, 10.912, 23.163], [1.093, 10.915, 21.776], [3.62, 10.911, 21.582], [7.746, 3.676, 18.056], [8.87, 7.416, 21.578], [1.562, 0.918, 15.536], [2.212, 9.165, 22.065], [2.206, 2.165, 22.066], [4.975, 8.942, 19.584], [7.698, 2.084, 20.033], [1.096, 7.416, 21.771], [0.426, 0.648, 18.188], [10.12, 3.913, 23.165], [3.606, 5.361, 17.596], [7.461, 9.164, 22.066], [0.776, 9.163, 23.588], [6.122, 5.455, 16.416], [8.699, 5.286, 11.593], [0.854, 8.469, 15.861], [4.791, 7.769, 17.43], [3.403, 9.528, 14.482], [7.095, 5.498, 14.741], [2.048, 7.395, 18.046], [1.229, 5.596, 18.156], [9.874, 1.968, 14.474], [2.18, 5.328, 13.967], [6.558, 9.514, 13.806], [1.192, 2.129, 18.721], [-0.265, 5.887, 19.545], [9.733, 8.211, 17.677], [0.856, 4.838, 15.015], [7.758, 5.555, 19.959], [9.44, 8.426, 15.955], [7.298, 1.225, 14.99], [8.204, 2.606, 14.338], [3.65, 8.78, 11.084], [1.853, 3.597, 18.095], [6.754, 2.104, 18.519], [8.22, 2.817, 12.609]]}, "run_times": ["melt and quench of 2 cells with the learned potential PET-MAD, 64 runs (166 atoms): 1,960 to 6,501 s each on 4 vCPUs (AMD EPYC, Intel Xeon).", "r²SCAN relaxation, 128 runs (166 atoms): 92 to 930 s each on 16 vCPUs (AMD EPYC, Intel Xeon).", "HSE06 single point, 4 runs (166 atoms): 463 to 975 s each on 16 vCPUs (AMD EPYC, Intel Xeon)."]}